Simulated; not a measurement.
{"formula": "Na2PuSnSe4", "space_group": "P2/m", "property": "magnetic ground state among collinear orders", "method": {"name": "r²SCAN+rVV10", "program": "dft", "known_error": "On compounds of Ce, Yb and the actinides in our tests, it told rightly whether a magnet has a net moment or is an antiferromagnet in 29 of 41, and gave moments to 30 of 43 that have no magnetic order."}, "notes": ["The moments are spins alone, and a site's is that within a sphere whose radius is about 0.4 of its atom's shortest bond.", "A label such as Se2 counts that element's sites, in the structure's order.", "The values with spin–orbit coupling rest on a further run, with no atom moved and the spins started along c. All the others leave it out. A small change in an actinide's spin doesn't show that the coupling matters little.", "A partly filled 5f shell has several states in r²SCAN, and a calculation can end in one that is up to 0.1 eV per atom above the lowest, with another gap and another ranking of the magnetic orders.", "The moments on plutonium are the spins alone, without the orbital moment, which opposes the spin and is usually as large or larger. The real moments on plutonium, and their order, may be quite different, or they may vanish. With five 5f electrons plutonium's real moment is about 1 μB at most, and with six it is zero, so a larger spin here doesn't mean a larger real moment.", "The fillings of the 5f orbitals in these states weren't compared, so some of the difference between them may not be a coupling of the spins.", "r²SCAN puts the filled 5f levels of plutonium too high and the empty ones too low, which can close a gap.", "r²SCAN+rVV10 can give a metal moments that are too large, or that the real one lacks, and can choose the wrong order."], "caution": "Some of these results are doubtful; see the notes after them.", "structure": {"cell": {"a": 7.228, "b": 4.161, "c": 7.241, "beta": 109.22}, "sites": [["Na", "1a", 0, 0, 0], ["Na", "1f", 0, 0.5, 0.5], ["Pu", "1e", 0.5, 0.5, 0], ["Sn", "1g", 0.5, 0, 0.5], ["Se", "2m", 0.2654, 0, 0.7509], ["Se", "2n", 0.2672, 0.5, 0.2569]], "relaxed_in": "r²SCAN+rVV10", "starting_structure": "a calculated one from the Alexandria database"}, "values": {"magnetic_order": "antiferromagnetic", "kind_of_order_is_decided_in_this_method": true, "net_moment_μB_per_formula_unit": 0.0, "site_moments_μB": {"Pu": [4.75, -4.75], "Se2": [0.06, -0.06]}, "with_spin_orbit": {"sizes_of_spin_moments_μB": {"Pu": 4.51}}, "without_it_on_the_same_k_points": {"sizes_of_spin_moments_μB": {"Pu": 4.75}}}, "ground_state": {"method": "r²SCAN+rVV10", "program": "dft", "energy_above_hull_meV_per_atom": 26}, "notes_on_the_results": {"notes": ["By their coarse meshes of k-points, the list's energies can be several meV off.", "Spins are opposed in all of the Pu–Pu pairs at 4.16 Å. The spins form alternating (011) layers, 3.6 Å apart.", "This is the lowest state found from 11 collinear starts. The list's distances and energies, per Pu, are from rougher runs with fewer k-points, on the structure relaxed from parallel spins. With the two compared states relaxed and with the full k-points, this state lies 55 meV per Pu below parallel spins. The list leaves out further states, from −40 up.", "Spin–orbit coupling takes the ground state's density of states at the Fermi level from 0.29 to 0.65 per eV per atom. So large a change may come from a sharp peak, and is then unreliable."]}}